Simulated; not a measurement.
{"formula": "Ba2NiPtN", "space_group": "P4/mmm", "property": "plasma frequency and Fermi velocity", "method": {"name": "r²SCAN", "program": "The DFT code and BoltzTraP2 26.3.1", "known_error": "In our tests on 28 metals, its plasma frequencies missed the measured ones by 13% in the median and were mostly too high, most of all in the magnets Fe and FeSn, at 1.7 and 2.6 times the measured."}, "notes": ["BoltzTraP2 interpolated the bands from 175 irreducible k-points. The sums over the Fermi surface are at 300 K, without spin–orbit coupling. The plasma frequency is Drude's, unscreened. All electrons are taken to have one mean free path λ, which isn't calculated. Correlations that make electrons heavier are left out."], "values": {"plasma_frequency_eV": 3.03, "rms_fermi_velocity_1e5_m_per_s": 5.12, "resistivity_times_mean_free_path_1e-16_ohm_m2": 27.6, "lowest_plasma_frequency_eV": 1.88, "highest_plasma_frequency_eV": 4.53, "resistivity_times_mean_free_path_along_best_axis_1e-16_ohm_m2": 12.3, "resistivity_times_mean_free_path_along_worst_axis_1e-16_ohm_m2": 73.8}, "structure": {"cell": {"a": 5.668, "c": 3.532}, "sites": [["Ba", "2e", 0, 0.5, 0.5], ["Ni", "1a", 0, 0, 0], ["Pt", "1c", 0.5, 0.5, 0], ["N", "1b", 0, 0, 0.5]], "relaxed_in": "r²SCAN", "starting_structure": "a calculated one from the Alexandria database"}, "ground_state": {"method": "r²SCAN", "program": "dft", "energy_above_hull_meV_per_atom": 70, "magnetic_order": "none"}, "notes_on_the_results": {"notes": ["The plasma frequency is 1.88 eV in the ab plane and 4.53 along c, with a root mean square of 3.03. On their own k-mesh, these sums have 0.30 states per eV and atom at the Fermi level.", "The resistivity times λ is 73.8 × 10⁻¹⁶ Ω m² in the ab plane and 12.3 along c, with a harmonic mean of 27.6."]}, "run_times": {"this_property": ["r²SCAN single point with band energies, 3 runs (5 atoms, 384 k-points): from 10 s (bands at 175 k-points) to 17 s (bands at 320 k-points) on 4 vCPUs (Intel Xeon), summing to 38 s.", "BoltzTraP2, band interpolation and Boltzmann transport, 2 runs (5 atoms, 5 bands): 5 s (175 irreducible k-points) and 6 s (75 irreducible k-points) on 4 vCPUs (AMD EPYC).", "Together these used 3.3 vCPU-minutes."]}}